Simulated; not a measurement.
{"series": "Capture at the levels of Si_N–H_i in β-Si₃N₄", "what_changes": "the charge", "about": "These values are gathered from the members' own records, and the series may have further members that aren't given here. A pair of members is compared in the methods that have both. The methods disagree on it if two put it in opposite orders, each by more than any stated margin, and it's otherwise too close to tell if one is within that margin. Signs are counted likewise. A percentage is null where the mean size is within the margin. Agreement between methods doesn't show that they're right.", "quantities": [{"quantity": "the level above the valence band, in eV", "methods_and_checks": ["DFT, in supercells of 120 to 224 sites, with the screened hybrid HSE06, r²SCAN with 1/ε∞ of exact exchange (DD-r²SCAN), the middle-range hybrid HISS and plain r²SCAN. Each has its own band edges and its own curves, along the line between the two charges' minima. A small v is a vacancy. HSE06's levels passed their lab check, missing 55 measured ones, mostly in Si, Ge and GaN, by 0.13 eV on average (10% of the gap), while HISS's and r²SCAN's failed it. HSE06's differences within a host missed by 0.14 eV, nearly their own mean size, its only three in oxides were about 0.4 eV too shallow, and no gate oxide or silicon nitride was checked."], "members": [{"member": "(+1/0)", "note": "It lies on site 2 of N's 2 kinds (3 Si at a mean 1.74 Å in the crystal). +1 is never the stable charge.", "HSE06": 1.37, "DD-r²SCAN": 1.88, "HISS": 1.73, "r²SCAN": 0.82}, {"member": "(0/-1)", "note": "It lies on site 2 of N's 2 kinds (3 Si at a mean 1.74 Å in the crystal). -1 is never the stable charge. Its own record has further notes.", "HSE06": 4.98, "DD-r²SCAN": 5.63, "HISS": 5.74, "r²SCAN": 4.26}], "agreement": {"margin": 0.03, "all methods": {"on_each_member's_sign": {"agree": 2, "disagree": 0}, "on_each_pair's_order": {"disagree": 0}}, "DD-r²SCAN against HSE06": {"on_each_member's_sign": {"agree": 2, "disagree": 0}, "on_each_pair's_order": {"disagree": 0}, "mean_difference": 0.58, "mean_absolute_difference_as_percent_of_the_mean_size": 18.3, "mean_absolute_difference_in_changes_between_members_as_percent_of_their_mean_size": 3.9}, "HISS against HSE06": {"on_each_member's_sign": {"agree": 2, "disagree": 0}, "on_each_pair's_order": {"disagree": 0}, "mean_difference": 0.56, "mean_absolute_difference_as_percent_of_the_mean_size": 17.6, "mean_absolute_difference_in_changes_between_members_as_percent_of_their_mean_size": 11.1}, "r²SCAN against HSE06": {"on_each_member's_sign": {"agree": 2, "disagree": 0}, "on_each_pair's_order": {"disagree": 0}, "mean_difference": -0.635, "mean_absolute_difference_as_percent_of_the_mean_size": 20.0, "mean_absolute_difference_in_changes_between_members_as_percent_of_their_mean_size": 4.7}}}, {"quantity": "the mean of the two charges' relaxation energies, in eV", "methods_and_checks": ["DFT, in supercells of 120 to 224 sites, with the screened hybrid HSE06, r²SCAN with 1/ε∞ of exact exchange (DD-r²SCAN), the middle-range hybrid HISS and plain r²SCAN. Each has its own band edges and its own curves, along the line between the two charges' minima. A small v is a vacancy. These missed their lab check: 20 in HSE06, mostly in GaN, were too large by 0.17 eV on average (53% of their mean), as an offset and not a factor, though changes within a host were good to 28%."], "members": [{"member": "(+1/0)", "note": "It lies on site 2 of N's 2 kinds (3 Si at a mean 1.74 Å in the crystal). +1 is never the stable charge.", "HSE06": 1.29, "DD-r²SCAN": 1.38, "HISS": 1.44, "r²SCAN": 1.19}, {"member": "(0/-1)", "note": "It lies on site 2 of N's 2 kinds (3 Si at a mean 1.74 Å in the crystal). -1 is never the stable charge. Its own record has further notes. r²SCAN's rests on an extended curve.", "HSE06": 1.42, "DD-r²SCAN": 1.47, "HISS": 1.44, "r²SCAN": 1.41}], "agreement": {"margin": 0.03, "all methods": {"on_each_member's_sign": {"agree": 2, "disagree": 0}, "on_each_pair's_order": {"agree": 0, "disagree": 0}}, "DD-r²SCAN against HSE06": {"on_each_member's_sign": {"agree": 2, "disagree": 0}, "on_each_pair's_order": {"disagree": 0}, "mean_difference": 0.07, "mean_absolute_difference_as_percent_of_the_mean_size": 5.2, "mean_absolute_difference_in_changes_between_members_as_percent_of_their_mean_size": 30.8}, "HISS against HSE06": {"on_each_member's_sign": {"agree": 2, "disagree": 0}, "on_each_pair's_order": {"agree": 0, "disagree": 0}, "mean_difference": 0.085, "mean_absolute_difference_as_percent_of_the_mean_size": 6.3, "mean_absolute_difference_in_changes_between_members_as_percent_of_their_mean_size": 100.0}, "r²SCAN against HSE06": {"on_each_member's_sign": {"agree": 2, "disagree": 0}, "on_each_pair's_order": {"disagree": 0}, "mean_difference": -0.055, "mean_absolute_difference_as_percent_of_the_mean_size": 4.1, "mean_absolute_difference_in_changes_between_members_as_percent_of_their_mean_size": 69.2}}}, {"quantity": "the classical barrier to capturing a hole, in eV, where the level is in the gap and the curves give one under 2.5", "methods_and_checks": ["DFT, in supercells of 120 to 224 sites, with the screened hybrid HSE06, r²SCAN with 1/ε∞ of exact exchange (DD-r²SCAN), the middle-range hybrid HISS and plain r²SCAN. Each has its own band edges and its own curves, along the line between the two charges' minima. A small v is a vacancy. These missed their lab check: half of 16 in HSE06 were 0.12 to 2.3 eV where the measured activation energy is under 0.09, so a high one doesn't show that the real capture is slow."], "members": [{"member": "(+1/0)", "note": "It lies on site 2 of N's 2 kinds (3 Si at a mean 1.74 Å in the crystal). +1 is never the stable charge. HSE06's, DD-r²SCAN's and HISS's rest on an extended curve.", "HSE06": 0.01, "HISS": 0.07, "r²SCAN": 0.02}, {"member": "(0/-1)", "note": "It lies on site 2 of N's 2 kinds (3 Si at a mean 1.74 Å in the crystal). -1 is never the stable charge. Its own record has further notes. HSE06's is over 2.5. r²SCAN's rests on an extended curve."}]}]}